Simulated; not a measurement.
{"film": "amorphous In–Zn oxide (In:Zn = 1:2)", "defect": "one H in an oxygen vacancy", "method": "Plane-wave PAW DFT in VASP 6.6.1, with the potentials In_d, Ga_d_GW, Zn, O and H, at 450 eV, in a periodic amorphous cell of about 72 metal atoms, made self-consistent at the one k-point (¼, ¼, ¼). Each run begins with a rough one in PBEsol, which in a charged cell gives a BRMIX warning, as it starts from neutral atoms. Every run is a single point at a structure that r²SCAN relaxed in our DFT code, in a cell that a learned potential had quenched. A defect's structure is a minimum from a search about one site. It needn't be the lowest there, nor its charge the stable one. The cell has one defect for about 100 O, and a uniform background cancels any charge. Its O are matched to the perfect film's by the least movement, which also names any vacant site, and a distance from the defect is from the nearest of that site and its H. r²SCAN and LAK are meta-GGAs, and HSE06 is a screened hybrid. A quadrupole coupling, as NMR sees it, is C_Q = eQV_zz/h, where V_zz is the largest principal value in size of the electric field gradient at the nucleus, with the atoms at rest and no spin. η is that tensor's asymmetry, from 0 to 1, and near 1 the sign of C_Q means little. Q is 2.85783 for ²H, −25.58 for ¹⁷O, 772 for ¹¹⁵In, 107 for ⁷¹Ga and 122 for ⁶⁷Zn, in mb (Pyykkö, Mol. Phys. 116, 1328, 2018), the last good to 8%. The cores are frozen, so their polarisation is left out. The atoms described are any H, any hydroxyl's O, the nearest metal to any H on metal and, where electrons are trapped, the nearby metal or pair of metals whose spheres gain most s electrons in r²SCAN. Beside an H, those must also match the metals that hold the electrons in our DFT code. If that leaves no O or no metal, the most changed one is added, which is that within 4 Å whose 1s level the defect moves most, up or down. In, Ga and Zn count as bonded to O within 2.65, 2.35 and 2.5 Å, and to H within 2.45, 2.2 and 2.25, and H to O within 1.3.", "film's_making": "The film is modelled by 7 cubic, periodic and stoichiometric cells of 156 atoms, with no surface and no hydrogen of their own. A learned potential cooled each from a melt, at 10 K/ps from 1,900 to 700 K, at no pressure. 1 more of this film's cells was dropped for beginning to crystallise. r²SCAN relaxed the cells to zero pressure, though a cube keeps a shear stress of about 1 GPa, and aged them: it put a vacancy (neutral, and +2) or a proton at each O, or a hydride beside each metal atom, relaxed, undid that and relaxed again, and kept any form that was over 0.04 eV lower with no O–O or metal–metal bond. A wider search can still find lower ones. A sputtered or ALD film isn't made so, and its structure may differ.", "known_errors": "Against PySCF's r²SCAN with all electrons in 11 small molecules, the gradients at In, Ga and Zn were on average 10 to 12% too small with the usual potentials, and 2 to 4% with semicore ones, which free the next s and p shells. With either they were about 4% too small at O, and 3% too large at H. In four cells of amorphous InGaZnO₄, semicore potentials raised In's by 10%, Ga's by 9% and Zn's by 4%. No value here is corrected for that. In five defects' cells with the usual potentials, a cutoff of 600 eV or four k-points moved an element's in r²SCAN by under 1% on average. No larger cell was tried, and no second code has repeated a film.", "lab_check": "Against seven measured couplings of Zn, Ga and O in crystalline oxides and hydroxides, r²SCAN's median miss was 20%, which misses our bar of 15%, LAK's 20% and HSE06's 18%. r²SCAN's were 20 to 26% too small at three Ga, 43% at the one Zn, and up to 17% too large at three O. With semicore potentials, which we tried afterwards, its median miss was 18%. We found none at In or H, or in a film.", "series": "Quadrupole couplings: single H atoms in oxygen vacancies in amorphous In–Zn oxide (In:Zn = 1:2)", "cell": {"name": "cell 6, site 117", "atoms_with_no_defect": "In24 Zn48 O84", "side_Å": 12.61, "film's_density_g/cm³": 6.17}, "charge": "+1", "hydrogen_is": "H on metal", "metals_about_the_vacant_site_in_the_perfect_film": "In2Zn2", "atoms_within_4_Å_of_the_defect_or_described_below,_by_their_numbers_in_this_cell,_xyz_in_Å": "the vacant site: 0.25 -0.20 -0.12; H 155: 0.00 0.00 0.00; Zn 53: -1.68 0.13 0.03; In 17: 1.20 0.56 1.60; Zn 64: 0.76 1.28 -1.57; In 15: 0.81 -2.63 -0.04; O 84: 2.27 1.34 -0.06; O 73: 1.73 -1.57 1.61; O 152: 0.38 -2.14 -2.14; O 98: -2.35 -1.44 -0.97; Zn 66: -1.14 -1.06 -2.54; O 82: -2.35 -0.57 1.73; O 72: -2.24 1.87 -0.64; O 89: -0.64 0.79 -2.81; O 88: 0.19 2.49 1.70; O 110: -0.77 -2.79 1.42; O 104: 0.31 3.12 -1.04; O 116: 2.27 0.76 -2.78; O 153: 0.12 0.33 3.48; In 18: 2.52 -1.35 -2.62; O 93: 2.73 -2.66 -1.02; In 13: -1.07 -1.34 3.20; In 16: -1.24 3.40 0.45; Zn 56: 1.76 3.33 0.33; Zn 50: -1.83 2.38 -2.53; In 6: -2.80 -2.64 0.79", "nuclei": [{"nucleus": "²H of atom 155", "is": "an H on metal", "neighbours_(and_how_many_O_each_metal_has)": "Zn at 1.69 Å (3 O), In at 2.08 Å (5 O), Zn at 2.16 Å (4 O); nearest O at 2.63 and 2.84 Å", "C_Q_MHz": {"r²SCAN": 0.041, "LAK": 0.042, "HSE06": 0.042}, "η": {"r²SCAN": 0.31, "LAK": 0.31, "HSE06": 0.33}}, {"nucleus": "¹⁷O of atom 73", "is": "the most changed O within 4 Å", "neighbours_(and_how_many_O_each_metal_has)": "In at 2.10 Å (5 O), In at 2.16 Å (5 O), In at 2.20 Å (5 O), In at 2.62 Å (6 O)", "from_the_defect_Å": 2.66, "in_the_perfect_film": "In at 2.09 Å (5 O), In at 2.22 Å (6 O), In at 2.29 Å (6 O), In at 2.31 Å (6 O)", "moved_from_there_Å": 0.25, "in_the_perfect_film_in_r²SCAN": {"C_Q_MHz": 2.08, "η": 0.18}, "C_Q_MHz": {"r²SCAN": -1.73, "LAK": -1.53, "HSE06": -1.91}, "η": {"r²SCAN": 0.65, "LAK": 0.63, "HSE06": 0.66}}, {"nucleus": "⁶⁷Zn of atom 53", "is": "the nearest metal to an H on metal", "neighbours": "O at 1.94, 1.95 and 1.97 Å; H at 1.69 Å; nearest metal Zn at 2.88 Å", "from_the_defect_Å": 1.69, "in_the_perfect_film": "O at 1.96, 1.96, 1.99 and 1.99 Å; nearest metal Zn at 2.91 Å", "moved_from_there_Å": 0.05, "in_the_perfect_film_in_r²SCAN": {"C_Q_MHz": -10.2, "η": 0.76}, "C_Q_MHz": {"r²SCAN": -13.4, "LAK": -13.5, "HSE06": -13.7}, "η": {"r²SCAN": 0.15, "LAK": 0.15, "HSE06": 0.14}}], "other_atoms_within_4_Å": {"columns": "the atom (and its neighbours), its distance from the defect in Å, C_Q in MHz in the perfect film in r²SCAN, the same here in r²SCAN, LAK and HSE06, and η here in r²SCAN", "rows": ["In 17 (5 O and 1 H, was 6 O) 2.08 -135 146 145 155 0.48", "Zn 64 (4 O and 1 H, was 4 O) 2.13 -4.8 31.2 31.7 31.4 0.30", "In 15 (5 O, was 6 O) 2.50 -148 264 260 277 0.45", "O 84 (In2Zn2) 2.53 -2.76 -3.44 -3.10 -3.75 0.05", "O 152 (In2Zn2) 2.81 -2.13 -2.48 -2.38 -2.58 0.42", "O 98 (In2Zn2) 2.92 2.74 3.03 2.79 3.25 0.64", "Zn 66 (4 O) 2.93 21.6 21.4 21.7 21.6 0.45", "O 82 (In2Zn2) 2.97 -2.10 -2.34 -2.23 -2.43 0.65", "O 72 (InZn3) 2.98 3.52 3.48 3.39 3.56 0.09", "O 89 (Zn4) 2.99 2.44 2.69 2.55 2.81 0.23", "O 88 (In2Zn2) 3.02 2.75 2.79 -2.63 2.97 0.99", "O 110 (In3Zn) 3.19 -2.79 -3.44 -3.25 -3.62 0.59", "O 104 (InZn3) 3.31 -2.21 -1.72 -1.65 -1.78 0.58", "O 116 (In2Zn2) 3.48 1.82 -2.00 -1.87 -2.15 0.96", "O 153 (In3Zn) 3.49 -2.77 -2.54 -2.39 -2.68 0.97", "In 18 (5 O) 3.57 -190 -187 -185 -197 0.86", "O 93 (In3) 3.61 4.61 5.01 4.63 5.30 0.18", "In 13 (5 O) 3.63 -193 -216 -215 -227 0.78", "In 16 (5 O) 3.65 98 -108 -107 -113 0.94", "Zn 56 (5 O) 3.78 12.3 18.1 18.6 18.3 0.66", "Zn 50 (4 O) 3.93 32.9 31.1 31.8 31.5 0.19", "In 6 (6 O) 3.93 -105 98 96 103 0.85"]}, "run_times": ["r²SCAN ground state, with core levels and field gradients, in VASP, 2 runs (156 atoms): 397 to 464 s each on 16 vCPUs (AMD EPYC, Intel Xeon).", "LAK ground state, with core levels and field gradients, in VASP (156 atoms): 814 s on 16 vCPUs (AMD EPYC).", "HSE06 ground state, with core levels and field gradients, in VASP (156 atoms): 2,474 s on 16 vCPUs (AMD EPYC)."]}